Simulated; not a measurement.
{"formula": "Sb3Te", "space_group": "Cmcm", "property": "electron–phonon coupling and superconductivity", "method": {"name": "An attempt at harmonic phonons and their coupling to the electrons by linear response in PBEsol, with spin–orbit coupling", "program": "dft", "known_error": "In our tests on 11 heavy superconductors it gave 0.4 to 3.4 times the measured transition temperatures, and typically 0.8 times."}, "notes": ["The second relaxation and the linear response have no dispersion forces.", "The second relaxation has no spin–orbit coupling.", "It's in PBEsol since we don't run r²SCAN's linear response with spin–orbit coupling."], "values": {"electron_phonon_coupling_lambda": null, "superconducting_temperature_K": null}, "structure": {"cell": {"a": 8.911, "b": 8.964, "c": 6.134}, "sites": [["Sb", "4c", 0, 0.0183, 0.25], ["Sb", "8g", 0.2395, 0.24, 0.25], ["Te", "4c", 0, 0.4983, 0.25]], "relaxed_in": "r²SCAN+rVV10", "starting_structure": "a calculated one from the Alexandria database"}, "ground_state": {"method": "r²SCAN+rVV10", "program": "dft", "energy_above_hull_meV_per_atom": 93, "magnetic_order": "none"}, "notes_on_the_results": {"notes": ["No value is given. In PBEsol it has an imaginary harmonic phonon, of 9.9i meV at Γ. The crystal may distort, or be held by its atoms' own motion, or the functional may be wrong. In that phonon, Sb has 100% of the atoms' mean square displacement. Of the mean square motion between Sb and its nearest neighbours (Sb and Te), 42% is along the bonds and the rest across them. For the linear response, the crystal was first relaxed again in PBEsol, where its volume is 3.8% smaller, its cell's proportions change by 2%, its atoms move by up to 0.16 Å and its space group becomes P4/mmm."]}, "run_times": {"this_property": ["PBEsol single point, 2 runs (8 atoms): 8 s (36 k-points) and 19 s (360 k-points) on 4 vCPUs (Intel Xeon).", "PBEsol relaxation, 3 runs (8 atoms): from 38 s (144 k-points, 10 steps) to 66 s (150 k-points, 12 steps) on 4 vCPUs (Intel Xeon), summing to 2.7 min.", "PBEsol+SOC DFPT electron–phonon coupling with its ground state, Boltzmann resistivity and Eliashberg equations, stopped early after an imaginary phonon (8 atoms, 216 k-points, 8-point q-mesh): 7.1 min on 60 vCPUs (Intel Xeon).", "Together these used 7.3 vCPU-hours."]}}